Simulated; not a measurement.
{"formula": "La2Cu3Zn5", "space_group": "P-4m2", "property": "Bader charges", "method": {"name": "r²SCAN, with Bader's analysis of the density", "program": "our DFT code", "known_error": "In our tests on over 100 crystals, our DFT code's and VASP's mean charges of an element differed by 0.01 e in the median, and by about 0.3 e at most, in perchlorates, where our DFT code's match a calculation with all the electrons."}, "notes": ["Sites are numbered by element in the order of the structure's list, and are given only where an element's atoms differ by 0.05 e or more.", "A Bader charge is not an oxidation state: in a salt it's usually smaller, and in an alloy it also counts how the atoms share the space.", "Our own script averages the atoms' charges, and gives any maximum of the density on a bond between two like atoms of a non-metal or metalloid to those atoms.", "Electrons between the atoms, as in an electride, count as an atom's unless the density has a maximum there."], "values": {"mean_charges_e": {"La": 1.51, "Cu": -0.46, "Zn": -0.33}, "charges_of_unlike_sites_e": {"Cu1": -0.35, "Cu2": -0.52, "Zn1": -0.17, "Zn2": -0.3, "Zn3": -0.31, "Zn4": -0.43}, "mean_basin_volumes_Å3": {"La": 22.6, "Cu": 16.8, "Zn": 17.8}}, "structure": {"cell": {"a": 4.322, "c": 9.886}, "sites": [["La", "2g", 0, 0.5, 0.2411], ["Cu", "1a", 0, 0, 0], ["Cu", "2g", 0, 0.5, 0.8839], ["Zn", "1b", 0.5, 0.5, 0], ["Zn", "1c", 0.5, 0.5, 0.5], ["Zn", "1d", 0, 0, 0.5], ["Zn", "2g", 0, 0.5, 0.6364]], "relaxed_in": "r²SCAN", "starting_structure": "a calculated one from the Alexandria database"}, "ground_state": {"method": "r²SCAN", "program": "our DFT code", "energy_above_hull_meV_per_atom": 60, "magnetic_order": "none"}, "repeats": [{"of": "Bader's analysis", "report": ["The program critic2 divided VASP's r²SCAN density of our DFT code's structure among the atoms by Bader's method.", "Bader charges, in e, as each element's mean: La +1.51, Cu −0.46 and Zn −0.33.", "Where an element's atoms differ, their charges by site are: Cu1 −0.35, Cu2 −0.52, Zn1 −0.17, Zn2 −0.30, Zn3 −0.31 and Zn4 −0.43."]}], "run_times": {"this_property": ["Our DFT code, r²SCAN single point with Bader charges (10 atoms, 486 k-points): 1.9 min on 4 vCPUs (Intel Xeon)."]}}